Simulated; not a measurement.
{"formula": "MgCd5Cl12", "space_group": "C2/m", "property": "band gap", "method": {"name": "HSE06, without phonons or spin–orbit coupling, but for the values that name the coupling", "program": "dft"}, "notes": ["Whether the gap is direct is left open, since the calculated cell is nearly 3 copies of a smaller one, whose bands it folds together."], "values": {"band_gap_eV": 5.14, "gap_type": null, "least_direct_gap_eV": null, "band_gap_with_spin_orbit_eV": 5.14}, "structure": {"cell": {"a": 6.577, "b": 11.391, "c": 11.857, "beta": 79.35}, "sites": [["Mg", "2a", 0, 0, 0], ["Cd", "2d", 0, 0.5, 0.5], ["Cd", "4g", 0, 0.3333, 0], ["Cd", "4h", 0, 0.1667, 0.5], ["Cl", "4i", 0.2087, 0, 0.3753], ["Cl", "4i", 0.3595, 0, 0.8799], ["Cl", "8j", 0.1197, 0.1597, 0.1201], ["Cl", "8j", 0.2081, 0.3331, 0.3751]], "relaxed_in": "r²SCAN+rVV10", "starting_structure": "a calculated one from the Alexandria database"}, "ground_state": {"method": "r²SCAN+rVV10", "program": "dft", "energy_above_hull_meV_per_atom": 4, "band_gap_eV": 4.34, "magnetic_order": "none"}, "notes_on_the_results": {"notes": ["Spin–orbit coupling doesn't change the gap in r²SCAN on this structure, and so is taken not to change HSE06's."], "on_the_method": {"known_error": "In our tests on ten ionic halides to which it gave 4 to 6 eV, HSE06 was 1.1 to 2.6 eV narrower than the measured band gap."}}, "run_times": {"this_property": ["HSE06 single point with band energies (18 atoms, 12 k-points, bands at 5 k-points): 39 s on 16 vCPUs (Intel Xeon).", "r²SCAN single point (18 atoms, 24 k-points): 19 s on 4 vCPUs (Intel Xeon).", "r²SCAN single point (18 atoms, 96 k-points): 12 s on 16 vCPUs (AMD EPYC).", "r²SCAN single point with band energies, 2 runs (18 atoms, 24 k-points): 14 s (bands at 43 k-points) and 17 s (bands at 67 k-points) on 16 vCPUs (Intel Xeon).", "r²SCAN+SOC single point with band energies (18 atoms, 24 k-points, with a search for the band edges over many further k-points): 30 s on 16 vCPUs (Intel Xeon).", "Together these used 31 vCPU-minutes.", "Of these, the runs added for a study of the band edges with spin–orbit coupling (methods run: r²SCAN, r²SCAN+SOC) used 21 vCPU-minutes.", "A calculation may also rest on runs that weren't added for it."]}}